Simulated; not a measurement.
{"formula": "Ti2CoPt", "space_group": "P2/m", "property": "plasma frequency and Fermi velocity", "method": {"name": "r²SCAN", "program": "The DFT code and BoltzTraP2 26.3.1", "known_error": "In our tests on 28 metals, its plasma frequencies missed the measured ones by 13% in the median and were mostly too high, most of all in the magnets Fe and FeSn, at 1.7 and 2.6 times the measured."}, "notes": ["BoltzTraP2 interpolated the bands from 1331 irreducible k-points. The sums over the Fermi surface are at 300 K, without spin–orbit coupling. The plasma frequency is Drude's, unscreened. All electrons are taken to have one mean free path λ, which isn't calculated. Correlations that make electrons heavier are left out.", "These are the figures of the magnetic order that is given, and can change much with that order.", "The remaining notes are on the crystal's structure and ground state.", "r²SCAN puts the magnetic metals Cr, Fe and Co too low in energy beside many of their compounds, so one that has been made can seem unstable, most of all where that element is among its competing phases.", "r²SCAN can give a metal moments that are too large, or that the real one lacks, and can choose the wrong order."], "caution": "The crystal's structure or ground state is in some doubt; see the notes after the results.", "values": {"plasma_frequency_eV": 2.83, "rms_fermi_velocity_1e5_m_per_s": 2.71, "resistivity_times_mean_free_path_1e-16_ohm_m2": 18.6, "lowest_plasma_frequency_eV": 1.86, "highest_plasma_frequency_eV": 3.8, "resistivity_times_mean_free_path_along_best_axis_1e-16_ohm_m2": 11.4, "resistivity_times_mean_free_path_along_worst_axis_1e-16_ohm_m2": 35.8, "spin_polarisation_of_current_percent": 6}, "structure": {"cell": {"a": 4.52, "b": 2.901, "c": 8.858, "beta": 95.97}, "sites": [["Ti", "2m", 0.2282, 0, 0.3822], ["Ti", "2m", 0.2351, 0, 0.8461], ["Co", "2n", 0.2934, 0.5, 0.6121], ["Pt", "2n", 0.2699, 0.5, 0.1104]], "relaxed_in": "r²SCAN", "starting_structure": "a calculated one from the Alexandria database"}, "ground_state": {"method": "r²SCAN", "program": "dft", "energy_above_hull_meV_per_atom": 69, "magnetic_order": "ferrimagnetic", "kind_of_order_is_decided_in_this_method": false}, "notes_on_the_results": {"notes": ["The plasma frequency is 3.80 eV along b, 2.47 along a and 1.86 normal to the ab plane, with a root mean square of 2.83.", "The resistivity times λ is 11.4 × 10⁻¹⁶ Ω m² along b, 22.0 at 6° from a and 35.8 at 6° from the normal to the ab plane, with a harmonic mean of 18.6.", "The mean plasma frequency is 2.06 eV for the majority spin and 1.94 eV for the minority spin, which add in squares. In these sums the two spins have 0.22 and 0.38 states per eV and atom, with root-mean-square velocities of 3.28 and 2.33 × 10⁵ m/s. With one relaxation time, the current's spin polarisation is 6%, in favour of the majority spin.", "The remaining notes are on the crystal's structure and ground state.", "The crystal's relaxation began in space group Pmma with 8 atoms in the primitive cell, and didn't keep that symmetry.", "The magnetic order is undecided, since an order that lay near or below parallel spins in rougher runs has no final run on this structure."]}, "run_times": {"this_property": ["r²SCAN single point with band energies, 7 runs (8 atoms, 792 k-points, spin-polarised): from 24 s (bands at 188 k-points) to 41 s (bands at 320 k-points) on 16 vCPUs (AMD EPYC), summing to 3.7 min.", "BoltzTraP2, band interpolation and Boltzmann transport, 3 runs (8 atoms, 17 bands): from 5 s (188 irreducible k-points) to 12 s (1,331 irreducible k-points) on 4 vCPUs (Intel Xeon), summing to 23 s.", "Together these used 61 vCPU-minutes."]}}